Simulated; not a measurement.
{"formula": "Ca3MgS4", "space_group": "P4/mmm", "property": "Bader charges", "method": {"name": "r²SCAN, with Bader's analysis of the density", "program": "our DFT code", "known_error": "In our tests on over 100 crystals, our DFT code's and VASP's mean charges of an element differed by 0.01 e in the median, and by about 0.3 e at most, in perchlorates, where our DFT code's match a calculation with all the electrons."}, "notes": ["Sites are numbered by element in the order of the structure's list, and are given only where an element's atoms differ by 0.05 e or more.", "A Bader charge is not an oxidation state: in a salt it's usually smaller, and in an alloy it also counts how the atoms share the space.", "Our own script averages the atoms' charges, and gives any maximum of the density on a bond between two like atoms of a non-metal or metalloid to those atoms.", "The remaining notes are on the crystal's structure and ground state.", "The gap in r²SCAN is typically 20 to 30% too narrow, by our tests."], "structure": {"cell": {"a": 3.965, "c": 11.123}, "sites": [["Ca", "1a", 0, 0, 0], ["Ca", "2h", 0.5, 0.5, 0.2559], ["Mg", "1b", 0, 0, 0.5], ["S", "1c", 0.5, 0.5, 0], ["S", "1d", 0.5, 0.5, 0.5], ["S", "2g", 0, 0, 0.2608]], "relaxed_in": "r²SCAN", "starting_structure": "a calculated one from the Alexandria database"}, "values": {"mean_charges_e": {"Ca": 1.51, "Mg": 1.71, "S": -1.56}, "charges_of_unlike_sites_e": {"S1": -1.52, "S2": -1.63, "S3": -1.55}, "mean_basin_volumes_Å3": {"Ca": 12.9, "Mg": 6.5, "S": 32.4}}, "ground_state": {"method": "r²SCAN", "program": "our DFT code", "energy_above_hull_meV_per_atom": 42, "magnetic_order": "none"}, "run_times": {"this_property": ["Our DFT code, r²SCAN single point with Bader charges (8 atoms, 256 k-points): 7 s on 4 vCPUs (AMD EPYC)."]}}